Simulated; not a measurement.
{"formula": "PrRuSn", "space_group": "Pnma", "property": "Mössbauer parameters", "of": {"nucleus": "99Ru"}, "method": {"name": "r²SCAN", "program": "our DFT code", "known_error": "In our tests its isomer shifts missed 11 measured ones by 0.06 mm/s on average, of a range of 1.9."}, "notes": ["The parameters are for atoms at rest. Velocities are for the γ ray of 89.4 keV. The coupling is eQVzz, for the excited level's tabulated quadrupole moment Q of +231 mb (Stone, IAEA, INDC(NDS)-0833, 2021).", "The isomer shift is against Ru metal, from the density at the nucleus by a straight line that is fitted to the measured shifts of 11 sites. Four of those are complex ions, which we calculated in salts of our own choice. We haven't compared this nucleus's calculated couplings with measured ones. Any hyperfine field from the 4f moments of Pr is left out.", "Spin–orbit coupling is left out, which can move the gradients at and beside Sn. In our tests it moved some heavy elements' by next to nothing, and Bi's in Bi₂Se₃ by over half.", "The remaining notes are on the crystal's structure and ground state.", "A real form can lie above another if it is made at high pressure or temperature. DFT can also misrank two forms, as r²SCAN puts rutile above anatase, and hcp Co above bcc.", "Pr is calculated as trivalent, with its 4f electrons held in the core, so their moment and levels are left out. Its PAW file is pslibrary's, regenerated with an added f projector that was set by agreement with VASP.", "The ground state's values with spin–orbit coupling are our DFT code's without it, plus the changes that VASP finds in r²SCAN, since our DFT code can't add it with our PAW files that hold 4f electrons in the core."], "caution": "The crystal's structure or ground state is in some doubt; see the notes after the results.", "structure": {"cell": {"a": 7.696, "b": 4.864, "c": 7.352}, "sites": [["Pr", "4c", 0.0334, 0.25, 0.1904], ["Ru", "4c", 0.3506, 0.25, 0.9417], ["Sn", "4c", 0.1941, 0.25, 0.6129]], "relaxed_in": "r²SCAN", "starting_structure": "a calculated one from the Materials Project"}, "values": {"sites": {"Ru": {"isomer_shift_mm_per_s": -0.48, "quadrupole_coupling_mm_per_s": 0.57, "Vzz_1e21_V_per_m2": 7.3, "asymmetry": 0.31, "Vzz_axis": "towards a neighbouring Sn"}}}, "ground_state": {"method": "r²SCAN", "program": "our DFT code", "energy_above_hull_meV_per_atom": 58, "magnetic_order_without_4f_moments": "none"}, "notes_on_the_results": {"notes": ["By Löwdin's projections, Ru's d orbitals hold 7.56 electrons, and dxy + dx²−y² − (dxz + dyz)/2 − dz² is +0.10, with z along the axis of Vzz. These counts move charge from anions to cations, so they compare only between sites with like neighbours, and to about 0.03 electron. A positive imbalance makes Vzz more positive, but uneven p orbitals, which aren't counted, often outweigh it.", "The remaining notes are on the crystal's structure and ground state.", "Another structure of this formula, one built by analogy with a form of PrRuGe, in space group P4/nmm, lies 21 meV per atom below the crystal."]}, "run_times": {"this_property": ["Our DFT code, r²SCAN single point with electric field gradients, 2 runs (12 atoms): 14 s (320 k-points) and 25 s (648 k-points) on 16 vCPUs (AMD EPYC).", "Our DFT code, r²SCAN single point (12 atoms, 320 k-points): 16 s on 16 vCPUs (AMD EPYC).", "Together these used 15 vCPU-minutes."]}}